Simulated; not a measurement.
{"formula": "Rb3Tb2DyTe6", "space_group": "C2/m", "property": "Bader charges", "method": {"name": "r²SCAN+rVV10, with Bader's analysis of the density", "program": "our DFT code", "known_error": "In our tests on ten compounds of lanthanides with 4f in the core, our DFT code's charge on the lanthanide was 0.03 to 0.08 e higher than VASP's, and no other element's differed by more."}, "notes": ["A Bader charge is not an oxidation state: in a salt it's usually smaller, and in an alloy it also counts how the atoms share the space.", "Our own script averages the atoms' charges, and gives any maximum of the density on a bond between two like atoms of a non-metal or metalloid to those atoms.", "The values leave out spin–orbit coupling.", "The remaining notes are on the crystal's structure and ground state.", "Tb and Dy are calculated as trivalent, with their 4f electrons held in the core, so those moments and levels are left out. Their PAW files are pslibrary's, regenerated with an added f projector that was set by agreement with VASP.", "The gap in r²SCAN+rVV10 is typically 20 to 30% too narrow, by our tests.", "With spin–orbit coupling a gap in r²SCAN+rVV10 is usually too narrow, so it needn't be nearer the real one than the gap without.", "The ground state's values with spin–orbit coupling are our DFT code's without it, plus the changes that VASP finds in r²SCAN, since our DFT code can't add it with our PAW files that hold 4f electrons in the core."], "caution": "The crystal's structure or ground state is in some doubt; see the notes after the results.", "structure": {"cell": {"a": 7.771, "b": 13.46, "c": 8.824, "beta": 107.07}, "sites": [["Rb", "2a", 0, 0, 0], ["Rb", "4g", 0, 0.3329, 0], ["Tb", "4h", 0, 0.1666, 0.5], ["Dy", "2d", 0, 0.5, 0.5], ["Te", "4i", 0.2352, 0, 0.7023], ["Te", "8j", 0.2335, 0.3339, 0.7021]], "relaxed_in": "r²SCAN+rVV10", "starting_structure": "a calculated one from the Alexandria database"}, "values": {"mean_charges_e": {"Rb": 0.78, "Tb": 1.8, "Dy": 1.8, "Te": -1.29}, "mean_basin_volumes_Å3": {"Rb": 29.6, "Tb": 18.5, "Dy": 18.1, "Te": 49.6}}, "ground_state": {"method": "r²SCAN+rVV10", "program": "our DFT code", "energy_above_hull_meV_per_atom": 0, "magnetic_order_without_4f_moments": "none"}, "notes_on_the_results": {"notes": ["The remaining notes are on the crystal's structure and ground state.", "The ground state's band edges weren't searched for again with spin–orbit coupling, so its gap with that may be too wide."]}, "run_times": {"this_property": ["Our DFT code, r²SCAN+rVV10 single point with Bader charges (12 atoms, 100 k-points): 20 s on 16 vCPUs (AMD EPYC)."]}}